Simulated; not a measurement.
{"formula": "SrMg2In2", "space_group": "I4/mmm", "property": "electric field gradients and quadrupole couplings", "method": {"name": "r²SCAN", "program": "dft", "known_error": "In our tests on 74 crystals, 83 quadrupole couplings of various elements lay typically 10% from the measured ones, and within 25% four times in five, though small ones can be far off."}, "notes": ["The gradients are for atoms at rest. Vzz is the tensor's principal value of largest size. A coupling is the size of eQVzz/h, for the isotope's tabulated quadrupole moment Q (Stone, IAEA, INDC(NDS)-0833, 2021).", "Spin–orbit coupling is left out, which can move the gradients at and beside In. In our tests it moved some heavy elements' by next to nothing, and Bi's in Bi₂Se₃ by over half."], "caution": "Some of these results are doubtful; see the notes after them.", "values": {"sites": {"Sr": {"Vzz_1e21_V_per_m2": 2.58, "asymmetry": 0.0, "isotope": "87Sr", "quadrupole_coupling_size_MHz": 19.0, "highest_NQR_line_MHz": 3.17}, "Mg": {"Vzz_1e21_V_per_m2": -0.44, "asymmetry": 0.0, "isotope": "25Mg", "quadrupole_coupling_size_MHz": 2.13, "highest_NQR_line_MHz": 0.64}, "In": {"Vzz_1e21_V_per_m2": -2.28, "asymmetry": 0.0, "Vzz_axis": "along c (towards a neighbouring In)", "isotope": "115In", "quadrupole_coupling_size_MHz": 42.5, "highest_NQR_line_MHz": 7.08}}}, "structure": {"cell": {"a": 4.699, "c": 12.736}, "sites": [["Sr", "2a", 0, 0, 0], ["Mg", "4d", 0, 0.5, 0.25], ["In", "4e", 0, 0, 0.3888]], "relaxed_in": "r²SCAN", "starting_structure": "a calculated one from the Materials Project"}, "ground_state": {"method": "r²SCAN", "program": "dft", "energy_above_hull_meV_per_atom": 0, "magnetic_order": "none"}, "notes_on_the_results": {"notes": ["By Löwdin's projections, In's p orbital along the axis of Vzz holds 0.97 electrons, and the two across it 1.03 each on average. These counts move charge from anions to cations, so they compare only between sites with like neighbours, and to about 0.03 electron. In our tests an imbalance of under 0.2 electron followed the gradient poorly.", "At Sr and Mg, a coarser mesh of k-points may change the gradient by up to a quarter, or by 0.04 × 10²¹ V/m² where it is small."]}, "run_times": {"this_property": ["r²SCAN single point with electric field gradients (5 atoms, 3,087 k-points): 11 s on 16 vCPUs (AMD EPYC).", "r²SCAN single point with electric field gradients (5 atoms, 1,600 k-points): 14 s on 4 vCPUs (AMD EPYC).", "r²SCAN single point (5 atoms, 800 k-points): 14 s on 4 vCPUs (AMD EPYC).", "Together these used 4.8 vCPU-minutes."]}}